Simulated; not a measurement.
{"formula": "MnPd5Au6", "space_group": "Immm", "property": "electric field gradients and quadrupole couplings", "method": {"name": "r²SCAN", "program": "our DFT code", "known_error": "In our tests on 74 crystals, none a known magnet or with a U, 83 quadrupole couplings lay typically 10% from the measured ones, but small ones can be far off, and in four salts with nearly degenerate d orbitals Fe's Mössbauer splittings were mostly 1.6 to 3 times too large."}, "notes": ["The gradients are for atoms at rest. Vzz is the tensor's principal value of largest size. A coupling is the size of eQVzz/h, for the isotope's tabulated quadrupole moment Q (Stone, IAEA, INDC(NDS)-0833, 2021). A site's number counts its element's sites in the structure's order. The gradients are calculated with harder PAW data than usual, which can change the gradients at elements other than Au by about a tenth.", "Spin–orbit coupling is left out, which can move the gradients at and beside Au. In our tests it moved some heavy elements' by next to nothing, and Bi's in Bi₂Se₃ by over half.", "The gradients are those of the magnetic state, whose order, uneven filling of the orbitals or slight distortion can give a site a gradient or an asymmetry that the structure's symmetry forbids. Where it makes a site's atoms differ, the largest is given. An NQR line leaves out the hyperfine field of that order, which would split it.", "The remaining notes are on the crystal's structure and ground state.", "r²SCAN can give a metal moments that are too large, or that the real one lacks, and can choose the wrong order."], "caution": "Some of these results are doubtful; see the notes after them.", "structure": {"cell": {"a": 4.061, "b": 7.868, "c": 12.16}, "sites": [["Mn", "2a", 0, 0, 0], ["Pd", "2d", 0.5, 0, 0.5], ["Pd", "4i", 0, 0, 0.3314], ["Pd", "4j", 0.5, 0, 0.1602], ["Au", "4h", 0, 0.2468, 0.5], ["Au", "8l", 0, 0.2512, 0.1668]], "relaxed_in": "r²SCAN", "starting_structure": "a calculated one from the Alexandria database"}, "values": {"sites": {"Mn": {"Vzz_1e21_V_per_m2": 1.1, "asymmetry": 0.44, "isotope": "55Mn", "quadrupole_coupling_size_MHz": 8.76, "highest_NQR_line_MHz": 2.54}, "Pd1": {"Vzz_1e21_V_per_m2": -0.74, "asymmetry": 0.49, "isotope": "105Pd", "quadrupole_coupling_size_MHz": 11.9, "highest_NQR_line_MHz": 3.42}, "Pd2": {"Vzz_1e21_V_per_m2": 0.72, "asymmetry": 0.05, "isotope": "105Pd", "quadrupole_coupling_size_MHz": 11.4, "highest_NQR_line_MHz": 3.43}, "Pd3": {"Vzz_1e21_V_per_m2": -2.09, "asymmetry": 0.12, "isotope": "105Pd", "quadrupole_coupling_size_MHz": 33.3, "highest_NQR_line_MHz": 9.96}}}, "ground_state": {"method": "r²SCAN", "program": "our DFT code", "energy_above_hull_meV_per_atom": 10, "magnetic_order": "antiferromagnetic"}, "notes_on_the_results": {"notes": ["By Löwdin's projections, Au1's d orbitals hold 9.73 electrons, and dxy + dx²−y² − (dxz + dyz)/2 − dz² is 0.00, with z along the axis of Vzz; Au2's d orbitals hold 9.73 electrons, and dxy + dx²−y² − (dxz + dyz)/2 − dz² is +0.01, with z along the axis of Vzz. These counts move charge from anions to cations, so they compare only between sites with like neighbours, and to about 0.03 electron. A positive imbalance makes Vzz more positive, but uneven p orbitals, which aren't counted, often outweigh it.", "The gradient at Pd1, Pd2 and Pd3 is what is left of large parts that cancel. In our repeats of gradients over 0.3 × 10²¹ V/m² that passed our other checks, our DFT code's and VASP's sizes differed by over a quarter at 3 of 36 sites of Pd and 12 of 55 of Pt.", "At Mn, Pd1, Pd2 and Pd3, a coarser mesh of k-points may change the gradient by up to a quarter, or by 0.04 × 10²¹ V/m² where it is small."]}, "run_times": {"this_property": ["Our DFT code, r²SCAN single point with electric field gradients, 2 runs (24 atoms, spin-polarised, 800 eV cutoff): 8.6 min (216 k-points) and 19 min (480 k-points) on 16 vCPUs (Intel Xeon).", "Our DFT code, r²SCAN single point (24 atoms, 216 k-points, spin-polarised): 2.1 min on 16 vCPUs (Intel Xeon).", "Together these used 7.9 vCPU-hours."]}}